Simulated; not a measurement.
{"formula": "Sc3Zn2Ga4", "space_group": "C2/m", "property": "optical response and colour of a metal", "method": {"name": "r²SCAN", "program": "dft", "known_error": "In our tests on 21 metals, its reflectance near 633 nm missed the measured one by 4 percentage points in the median, but by 19 to 28 in copper, TiN and AuAl₂, and in an earlier test by 38 in VN."}, "notes": ["The spectrum is that of independent particles, without local fields or spin–orbit coupling. The free electrons' damping isn't calculated, but taken as 0.1 eV. The transitions between bands are smeared by 0.1 eV, and their lifetimes, which would smooth peaks and dips, are left out.", "A reflectance is a flat surface's at normal incidence, and the colour is that of its mirror reflection in daylight. They and ε are means over polarisations. The film is free-standing and has that mean ε, and the sunlight is AM1.5G. The sphere is far smaller than the wavelength, and a value for a range is a mean over photon energy. The dip is the lowest clear local minimum from 390 to 750 nm, and its place is only rough.", "The lowest plasmon is taken as the first energy at which ε₁ rises through zero with an ε₂ under 2, or under 5 if that zero is sharp. The strongest peak of energy loss can lie far higher. Over 8 eV ε₁ often grazes zero, so the plasmon can be many eV wide, and another zero could have counted. Its energy hasn't been tested against measurement."], "structure": {"cell": {"a": 9.903, "b": 4.275, "c": 8.095, "beta": 114.45}, "sites": [["Sc", "2a", 0, 0, 0], ["Sc", "4i", 0.3352, 0, 0.3332], ["Zn", "4i", 0.3855, 0, 0.7176], ["Ga", "4i", 0.058, 0, 0.3885], ["Ga", "4i", 0.2778, 0, 0.9405]], "relaxed_in": "r²SCAN", "starting_structure": "a calculated one from the Alexandria database"}, "values": {"unscreened_plasma_energy_of_free_electrons_eV": 4.48, "least_unscreened_plasma_energy_over_polarisations_eV": 4.13, "polarisation_of_plasmon_and_onset": "in the direction in which the crystal conducts best", "lowest_plasmon_eV": 14.57, "interband_onset_eV": null, "reflectance_percent": {"450 nm": 47, "550 nm": 49, "633 nm": 50, "650 nm": 51}, "permittivity_at_633_nm": {"ε1": 3.6, "ε2": 18}, "dip_in_reflectance": {"wavelength_nm": 490, "reflectance_percent": 47}, "interband_ε2": {"0.5 eV": 32, "0.75 eV": 26, "1 eV": 21, "1.25 eV": 20, "1.5 eV": 19, "2 eV": 18, "3 eV": 16, "5 eV": 12}, "colour_CIELAB": {"L*": 75, "a*": 1, "b*": 2, "C*": 2}, "sunlight_absorbed_by_an_opaque_piece_percent": 46, "daylight_through_a_10_nm_film_percent": 26, "width_of_hyperbolic_range_eV": 0.0, "absorption_of_a_small_sphere_in_water_um2_per_um3": {"400 to 700 nm": 14, "700 to 1350 nm": 6.2}, "mean_interband_ε2_from_800_to_2500_nm": 22}, "ground_state": {"method": "r²SCAN", "program": "dft", "energy_above_hull_meV_per_atom": 19, "magnetic_order": "none"}, "notes_on_the_results": {"notes": ["The free electrons' plasma energy is 4.48 eV (5.0 perpendicular to the bc plane, 4.3 along b and 4.1 along c). The plasmon is given for light polarised in the direction in which the crystal conducts best. That polarisation's ε₁ first rises through zero at 2.30 eV, but with an ε₂ of 14 that is too damped to count as a plasmon. The lowest zero that is sharp, or has little loss, is the plasmon at 14.57 eV.", "For light polarised in the direction in which the crystal conducts best, the ε₂ of the transitions between bands is already over 1 at 0.3 eV, the lowest energy that is looked at, so no onset is given. A clear window, in which it stays under 1 just above the plasmon, is looked for only where the plasmon lies under 5 eV.", "At 633 nm, by axis, ε is −2.8 + 16i at 50° from a, 6.0 + 19i at 25° from c and 7.6 + 19i along b. Depending on the polarisation, the reflectance runs from 49 to 54%, a contrast of 5 points.", "The absorption of a small sphere of it in water has no strong, clear peak between 0.5 and 5 eV, but rises to 43 μm² per μm³ by 5 eV. The sphere's plasmon needs ε₁ near −3.5 and a small ε₂.", "From 1.01 eV to 2.41 eV, ε₁ is negative for one polarisation and positive for another, and that is the widest of several such stretches. But to count as hyperbolic it has to be larger in size than ε₂ in both, and no such range is 0.05 eV wide. Within that stretch it comes nearest at 1.40 eV, where ε is −9.3 + 22i at 49° from a and 7.9 + 17i at 25° from c."]}, "run_times": {"this_property": ["r²SCAN single point with independent-particle optics (9 atoms, 400 k-points, 200-point k-mesh for the optics, 118 bands, k·p interpolation between the k-points): 1.9 min on 4 vCPUs (AMD EPYC)."]}}